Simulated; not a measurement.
{"formula": "KCuTiS3", "space_group": "P2_1/m", "property": "electric field gradients and quadrupole couplings", "method": {"name": "r²SCAN", "program": "dft", "known_error": "In our tests on 74 crystals, 83 quadrupole couplings of various elements lay typically 10% from the measured ones, and within 25% four times in five, though small ones can be far off."}, "notes": ["The gradients are for atoms at rest. Vzz is the tensor's principal value of largest size. A coupling is the size of eQVzz/h, for the isotope's tabulated quadrupole moment Q (Stone, IAEA, INDC(NDS)-0833, 2021). A site's number counts its element's sites in the structure's order.", "The remaining notes are on the crystal's structure and ground state.", "r²SCAN puts Cu's and Ag's filled d levels too high, so such a compound's gap is typically 0.6 to 1.1 eV too narrow, and can close."], "caution": "Some of these results are doubtful; see the notes after them.", "values": {"sites": {"K": {"Vzz_1e21_V_per_m2": -1.46, "asymmetry": 0.53, "isotope": "39K", "quadrupole_coupling_size_MHz": 2.13, "highest_NQR_line_MHz": 1.11}, "Cu": {"Vzz_1e21_V_per_m2": 1.52, "asymmetry": 0.39, "Vzz_axis": "at 25° to its shortest bond (to S)", "isotope": "63Cu", "quadrupole_coupling_size_MHz": 8.09, "highest_NQR_line_MHz": 4.15}, "Ti": {"Vzz_1e21_V_per_m2": -2.58, "asymmetry": 0.41, "isotope": "49Ti", "quadrupole_coupling_size_MHz": 15.4, "highest_NQR_line_MHz": 3.24}, "S1": {"Vzz_1e21_V_per_m2": 2.8, "asymmetry": 0.93, "isotope": "33S", "quadrupole_coupling_size_MHz": 4.69, "highest_NQR_line_MHz": 2.67}, "S2": {"Vzz_1e21_V_per_m2": -2.14, "asymmetry": 0.54, "isotope": "33S", "quadrupole_coupling_size_MHz": 3.6, "highest_NQR_line_MHz": 1.88}, "S3": {"Vzz_1e21_V_per_m2": -4.37, "asymmetry": 0.85, "isotope": "33S", "quadrupole_coupling_size_MHz": 7.34, "highest_NQR_line_MHz": 4.08}}}, "structure": {"cell": {"a": 8.223, "b": 3.621, "c": 9.027, "beta": 112.39}, "sites": [["K", "2e", 0.2298, 0.25, 0.2571], ["Cu", "2e", 0.0823, 0.25, 0.6044], ["Ti", "2e", 0.686, 0.25, 0.1618], ["S", "2e", 0.1231, 0.25, 0.8649], ["S", "2e", 0.5291, 0.25, 0.8608], ["S", "2e", 0.7714, 0.25, 0.4451]], "relaxed_in": "r²SCAN", "starting_structure": "a calculated one from the Alexandria database"}, "ground_state": {"method": "r²SCAN", "program": "dft", "energy_above_hull_meV_per_atom": 0, "magnetic_order": "none"}, "notes_on_the_results": {"notes": ["By Löwdin's projections, Cu's d orbitals hold 9.72 electrons, and dxy + dx²−y² − (dxz + dyz)/2 − dz² is +0.03, with z along the axis of Vzz. These counts move charge from anions to cations, so they compare only between sites with like neighbours, and to about 0.03 electron. A positive imbalance makes Vzz more positive, but uneven p orbitals, which aren't counted, often outweigh it.", "Where the asymmetry is near 1, Vzz's sign and axis say little."]}, "run_times": {"this_property": ["r²SCAN single point with electric field gradients (12 atoms, 144 k-points): 28 s on 4 vCPUs (Intel Xeon).", "r²SCAN single point (12 atoms, 144 k-points): 54 s on 4 vCPUs (Intel Xeon).", "Together these used 5.5 vCPU-minutes."]}}